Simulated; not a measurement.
{"formula": "SrRhV2O8", "space_group": "P-3m1", "property": "relaxed structure and formation energy", "method": {"name": "r²SCAN", "program": "dft", "known_error": "On oxides and halides in our tests, it missed measured formation enthalpies by 0.07 eV per atom and volumes by 1% on average. Its competing phases and elements may have used any of our builds. Put on one zero, their energies agreed within 0.13 meV per atom in nine of ten, but about one magnetic run in fifty ended in another state."}, "notes": ["A learned potential took the relaxation's first steps, and DFT finished it. No distortion of lower symmetry was looked for, except any that an order of spins or orbitals brings, so the crystal may be unstable against one.", "The hull is built from a list of measured and predicted phases of these elements, in the same method. Most of those were relaxed by a learned potential and then loosely by DFT, which in a few left the potential's cell as it was.", "In our tests the cohesive energies of 22 transition metals missed by 0.4 eV per atom on average, and a compound carries its elements' errors in proportion.", "The states at the Fermi level are averaged over about 0.1 eV.", "A label such as O1 counts that element's sites, in the structure's order.", "The formation energy is relative to fcc Sr (ferromagnetic in r²SCAN, unlike the real metal; the moments lower that metal by about 8 meV per Sr atom), fcc Rh, bcc V and O₂ molecules.", "Our list of phases has no other structure of this formula, so none was compared.", "Without a U, r²SCAN can turn an insulating oxide or halide with moments into a metal.", "The calculation leaves out spin–orbit coupling, which is strong on Rh, and can change or remove the moments, and with them the order and any gap.", "r²SCAN can give a metal moments that are too large, or that the real one lacks, and can choose the wrong order."], "caution": "Some of these results are doubtful; see the notes after them.", "structure": {"cell": {"a": 5.5, "c": 6.702}, "sites": [["Sr", "1a", 0, 0, 0], ["Rh", "1b", 0, 0, 0.5], ["V", "2d", "1/3", "2/3", 0.2446], ["O", "2d", "1/3", "2/3", 0.9998], ["O", "6i", 0.1599, 0.8401, 0.3194]], "relaxed_in": "r²SCAN", "before_relaxation": {"source": "a calculated one from the Alexandria database", "space_group": "P-3m1", "cell": {"a": 5.604, "c": 6.787}, "sites": [["Sr", "1a", 0, 0, 0], ["Rh", "1b", 0, 0, 0.5], ["V", "2d", "1/3", "2/3", 0.2461], ["O", "2d", "1/3", "2/3", 0.9996], ["O", "6i", 0.1589, 0.8411, 0.318]]}}, "values": {"formation_energy_eV_per_atom": -2.263, "energy_above_hull_meV_per_atom": 92, "cohesive_energy_eV_per_atom": 5.54, "band_gap_eV": 0.0, "states_at_fermi_level_per_eV_per_atom": 0.36, "unenhanced_sommerfeld_coefficient_mJ_per_K2_per_mol_of_atoms": 0.84, "density_g_per_cm3": 3.98, "volume_Å3_per_atom": 14.63, "magnetic_order": "ferromagnetic", "kind_of_order_is_decided_in_this_method": false, "net_moment_μB_per_formula_unit": 1.0, "dimensions_of_bonding": 3, "is_polar": false, "nearest_neighbours_Å": {"V–O": 1.64, "Rh–O": 1.95, "Sr–O": 2.63}, "neighbours": {"Sr": "12 O (6 at 2.63 and 6 at 3.18 Å)", "Rh": "6 O at 1.95 Å [RhO₆ octahedron, angles 85 to 95°]", "V": "4 O (1 at 1.64 and 3 at 1.73 Å) [VO₄ tetrahedron]", "O1": "1 V at 1.64 Å and 3 Sr at 3.18 Å", "O2": "1 V at 1.73 Å, 1 Rh at 1.95 Å (V–O–Rh 158°) and 1 Sr at 2.63 Å"}, "shortest_distances_of_other_pairs_Å": {"Sr–Rh": 3.35, "Sr–V": 3.57, "Rh–V": 3.61}, "lowest_mixture_of_other_formulas": [{"formula": "SrV2O6", "space_group": "Pnma", "share_of_atoms": 0.75, "formation_energy_eV_per_atom": -2.821, "structure_is_from": "the Materials Project"}, {"formula": "RhO2", "space_group": "P4_2/mnm", "share_of_atoms": 0.25, "formation_energy_eV_per_atom": -0.956, "structure_is_from": "the Materials Project"}], "energy_above_that_mixture_meV_per_atom": 92}, "notes_on_the_results": {"notes": ["Another state ties with parallel spins, which are shown by convention.", "Through its 12 O, Sr shares faces with 2 Rh, and edges with 6 Sr and 6 V. Through its 6 O, Rh shares faces with 2 Sr, and corners with 6 V. Through its 4 O, V shares edges with 3 Sr, and corners with 3 Rh.", "The magnetic order is undecided, since the lowest states are too close to rank with confidence.", "The Rh ions lie on a symmetry axis and, by a rough count from the net moment, may have their d level partly filled. Uniform strains that split it led to no clearly lower state, but no run started from a Jahn–Teller distortion that alternates from ion to ion. So r²SCAN could have missed a gap that needs such a distortion, or an order of the orbitals or charges.", "Its Fermi level lies about 0.4 eV below a gap of about 1.6 eV, with 1 hole between them for every 12 atoms."]}, "run_times": {"relaxation_and_ground_state": ["The learned potential PET-OMat, first guess at the structure, which DFT may not use (12 atoms): 8 s on 4 vCPUs (Intel Xeon).", "r²SCAN single point, 11 runs (12 atoms): from 8 s to 29 s (both of those: 135 k-points, spin-polarised, light settings) on 4 vCPUs (AMD EPYC), summing to 2.7 min.", "r²SCAN single point, 9 runs (spin-polarised): from 7 s (24 atoms, 72 k-points, light settings) to 39 s (48 atoms, 72 k-points, light settings) on 16 vCPUs (AMD EPYC), summing to 2.1 min.", "r²SCAN relaxation, 3 runs (12 atoms, spin-polarised): from 14 s (288 k-points, 6 steps) to 42 s (240 k-points, 10 steps) on 16 vCPUs (AMD EPYC), summing to 75 s.", "r²SCAN single point with band energies, 2 runs (12 atoms, 486 k-points, spin-polarised): 9 s (bands at 28 k-points) and 18 s (bands at 131 k-points) on 16 vCPUs (AMD EPYC).", "Together these used 72 vCPU-minutes."]}}